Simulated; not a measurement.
{"formula": "Sc5IrAu2", "space_group": "Pbam", "property": "Mössbauer parameters", "of": {"nucleus": "197Au"}, "method": {"name": "r²SCAN", "program": "dft", "known_error": "Those of linear gold(I) were 11 to 38% too small, and those of square-planar gold(III) up to 1.9 mm/s off, most of all where the measured one is near zero."}, "notes": ["Spin–orbit coupling is left out, which can move the gradients at and beside Ir and Au. In our tests it moved some heavy elements' by next to nothing, and Bi's in Bi₂Se₃ by over half.", "The line was fitted to shifts from −1.47 to +2.45 mm/s, so one outside that range may be further off."], "structure": {"cell": {"a": 6.357, "b": 11.039, "c": 4.611}, "sites": [["Sc", "2a", 0, 0, 0], ["Sc", "4g", 0.147, 0.2858, 0], ["Sc", "4h", 0.1724, 0.5953, 0.5], ["Ir", "2c", 0, 0.5, 0], ["Au", "4h", 0.0878, 0.8479, 0.5]], "relaxed_in": "r²SCAN", "starting_structure": "a calculated one from the Alexandria database"}, "values": {"sites": {"Au": {"isomer_shift_mm_per_s": null, "quadrupole_splitting_mm_per_s": -3.44, "Vzz_1e21_V_per_m2": -30.3, "asymmetry": 0.67, "Vzz_axis": "along c"}}}, "ground_state": {"method": "r²SCAN", "program": "dft", "energy_above_hull_meV_per_atom": 19, "magnetic_order": "none"}, "notes_on_the_results": {"notes": ["The parameters are for atoms at rest. Velocities are for the γ ray of 77.3 keV. The splitting has the sign of eQVzz, for the ground level's tabulated quadrupole moment Q of +547 mb (Stone, IAEA, INDC(NDS)-0833, 2021).", "At Au the isomer shift comes out as +6.49 mm/s.", "By Löwdin's projections in the DFT code, Au's d orbitals hold 9.56 electrons, and dxy + dx²−y² − (dxz + dyz)/2 − dz² is +0.02, with z along the axis of Vzz. These counts move charge from anions to cations, so they compare only between sites with like neighbours, and to about 0.03 electron. A positive imbalance makes Vzz more positive, but uneven p orbitals, which aren't counted, often outweigh it.", "The isomer shift is against a source in Pt, from the density at the nucleus by a straight line that is fitted to the measured shifts of 12 sites. It misses those by nearly a fifth of their range, so the shift isn't given as a value."]}, "run_times": {"this_property": ["r²SCAN single point with electric field gradients (16 atoms, 560 k-points): 2.6 min on 4 vCPUs (Intel Xeon).", "r²SCAN single point with electric field gradients on a coarser k-mesh as a check (16 atoms, 288 k-points): 66 s on 4 vCPUs (Intel Xeon).", "r²SCAN single point (16 atoms, 288 k-points): 34 s on 16 vCPUs (Intel Xeon).", "Together these used 24 vCPU-minutes."]}}